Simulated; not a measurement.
{"formula": "K2InCl3", "space_group": "Pmmn", "property": "band gap", "method": {"name": "HSE06, without phonons or spin–orbit coupling, but for the values that name the coupling", "program": "dft", "known_error": "In our tests on 31 oxides and halides of Zn, Cd, Ga, In, Ge, Sn or Sb, HSE06's gap was nearly always narrower than the measured one, by 0.55 eV on average."}, "notes": ["HSE06's band edges were sought on its k-mesh, at points where the ground state's bands lie at or near their edges, and where its own levels pointed to a narrower gap. So a place that symmetry doesn't fix is usually taken from those bands, and is only rough.", "Coordinates of k are in the reciprocal axes of the conventional cell."], "caution": "The crystal's structure or ground state is in some doubt; see the notes after the results.", "structure": {"origin_choice": 2, "cell": {"a": 4.375, "b": 13.18, "c": 6.315}, "sites": [["K", "4e", 0.25, 0.5876, 0.243], ["In", "2a", 0.25, 0.25, 0.2972], ["Cl", "2a", 0.25, 0.25, 0.8648], ["Cl", "4e", 0.25, 0.5779, 0.747]], "relaxed_in": "r²SCAN+rVV10", "starting_structure": "a calculated one from the Alexandria database"}, "values": {"band_gap_eV": 3.82, "gap_type": "indirect, but nearly direct", "valence_top_at": "near k = (0.36, 0, 0.5)", "conduction_bottom_at": "zone-boundary point k = (0, 0, 0.5)", "least_direct_gap_eV": 3.83, "least_direct_gap_at": "near k = (0.45, 0, 0.5)", "band_gap_with_spin_orbit_eV": 3.79}, "ground_state": {"method": "r²SCAN+rVV10", "program": "dft", "energy_above_hull_meV_per_atom": 48, "band_gap_eV": 3.3, "magnetic_order": "none"}, "notes_on_the_results": {"notes": ["The gap with spin–orbit coupling is HSE06's, less the 0.03 eV that the coupling takes from the gap in r²SCAN on this structure.", "The remaining notes are on the crystal's structure and ground state.", "The crystal's relaxation moved far from the starting structure."]}, "run_times": {"this_property": ["HSE06 single point with band energies (12 atoms, 18 k-points, bands at 10 k-points): 9 s on 16 vCPUs (AMD EPYC).", "r²SCAN single point, 2 runs (12 atoms): 10 s (24 k-points) and 21 s (96 k-points) on 4 vCPUs (Intel Xeon).", "r²SCAN single point with band energies (12 atoms, 24 k-points, bands at 58 k-points): 12 s on 16 vCPUs (AMD EPYC).", "r²SCAN single point with band energies, 2 runs (12 atoms, 24 k-points): 14 s (bands at 17 k-points) and 28 s (bands at 35 k-points) on 4 vCPUs (Intel Xeon).", "r²SCAN+SOC single point with band energies (12 atoms, 24 k-points, with a search for the band edges over many further k-points): 9 s on 16 vCPUs (AMD EPYC).", "Together these used 13 vCPU-minutes.", "Of these, the runs added for a study of the band edges with spin–orbit coupling (methods run: r²SCAN, r²SCAN+SOC) used 10 vCPU-minutes.", "A calculation may also rest on runs that weren't added for it."]}}